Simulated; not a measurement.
{"formula": "BaCoV2O8", "space_group": "P-3", "property": "electric field gradients and quadrupole couplings", "method": {"name": "r²SCAN+U (U = 2.3 eV on Co and 1 eV on V)", "program": "dft", "known_error": "In our tests on 74 crystals, none a known magnet or with a U, 83 quadrupole couplings lay typically 10% from the measured ones, but small ones can be far off, and in four salts with nearly degenerate d orbitals Fe's Mössbauer splittings were mostly 1.6 to 3 times too large."}, "notes": ["The gradients are for atoms at rest. Vzz is the tensor's principal value of largest size. A coupling is the size of eQVzz/h, for the isotope's tabulated quadrupole moment Q (Stone, IAEA, INDC(NDS)-0833, 2021). A site's number counts its element's sites in the structure's order.", "The gradients are those of the magnetic state, whose order, uneven filling of the orbitals or slight distortion can give a site a gradient or an asymmetry that the structure's symmetry forbids. Where it makes a site's atoms differ, the largest is given. An NQR line leaves out the hyperfine field of that order, which would split it.", "The remaining notes are on the crystal's structure and ground state.", "In our tests on oxides, the gap in r²SCAN with a U missed measured ones by 0.5 eV on average, and was about as often too wide as too narrow.", "r²SCAN+U can choose the wrong magnetic order, or give one to a crystal that really has none."], "caution": "The crystal's structure or ground state is in some doubt; see the notes after the results.", "structure": {"cell": {"a": 5.106, "c": 7.211}, "sites": [["Ba", "1a", 0, 0, 0], ["Co", "1b", 0, 0, 0.5], ["V", "2d", "1/3", "2/3", 0.2891], ["O", "2d", "1/3", "2/3", 0.0595], ["O", "6g", 0.0417, 0.31, 0.3477]], "relaxed_in": "r²SCAN+U (U = 2.3 eV on Co and 1 eV on V)", "starting_structure": "a calculated one from the Alexandria database"}, "values": {"sites": {"Ba": {"Vzz_1e21_V_per_m2": -4.32, "asymmetry": 0.0, "isotope": "137Ba", "quadrupole_coupling_size_MHz": 24.7, "highest_NQR_line_MHz": 12.3}, "Co": {"Vzz_1e21_V_per_m2": 14.2, "asymmetry": 0.0, "isotope": "59Co", "quadrupole_coupling_size_MHz": 144, "highest_NQR_line_MHz": 30.9}, "V": {"Vzz_1e21_V_per_m2": 2.08, "asymmetry": 0.0, "Vzz_axis": "along c (towards a neighbouring O)", "isotope": "51V", "quadrupole_coupling_size_MHz": 2.62, "highest_NQR_line_MHz": 0.562}, "O1": {"Vzz_1e21_V_per_m2": 1.19, "asymmetry": 0.0, "isotope": "17O", "quadrupole_coupling_size_MHz": 0.734, "highest_NQR_line_MHz": 0.22}, "O2": {"Vzz_1e21_V_per_m2": 8.07, "asymmetry": 0.17, "isotope": "17O", "quadrupole_coupling_size_MHz": 4.99, "highest_NQR_line_MHz": 1.49}}}, "ground_state": {"method": "r²SCAN+U", "program": "dft", "energy_above_hull_meV_per_atom": 83, "magnetic_order": "ferromagnetic", "kind_of_order_is_decided_in_this_method": false}, "notes_on_the_results": {"notes": ["By Löwdin's projections, V's d orbitals hold 3.24 electrons, and dxy + dx²−y² − (dxz + dyz)/2 − dz² is −0.08, with z along the axis of Vzz. These counts move charge from anions to cations, so they compare only between sites with like neighbours, and to about 0.03 electron. A positive imbalance makes Vzz more positive, but uneven p orbitals, which aren't counted, often outweigh it.", "The remaining notes are on the crystal's structure and ground state.", "The magnetic order is undecided, since the lowest states are too close to rank with confidence.", "The electrons with a U may settle in several states, and this is the lowest that a search found in this cell."]}, "run_times": {"this_property": ["r²SCAN+U single point with electric field gradients (12 atoms, 288 k-points, spin-polarised): 18 s on 16 vCPUs (AMD EPYC).", "r²SCAN+U single point (12 atoms, 288 k-points, spin-polarised): 23 s on 16 vCPUs (AMD EPYC).", "Together these used 11 vCPU-minutes."]}}